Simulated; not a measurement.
{"material": "amorphous Ta₂Zr₂O₉ on Ge", "family": "amorphous insulators on silicon, germanium and other cubic channels", "design": {"channel": "Ge", "host": "Ta", "guest": "Zr", "share": 0.5, "nitrogen": 0}, "what": "one periodic stack of amorphous Ta₂Zr₂O₉ and Ge(001), with two interfaces", "formula": "Ta18Zr18Ge88O97", "method": "A stack is periodic, with two abrupt interfaces on Ge(001), and has no native oxide, interlayer, hydrogen or fixed charge. The insulator has just enough extra anions to take the electrons of the faces' cut bonds. The insulator was melted and quenched between the faces by the learned potential PET-MAD, with every mass set to 25 u, under restraints that keep the channel whole, its back bonds free of anions, the anions apart and the film unpolarised. Then r²SCAN relaxed it for up to about eight steps at one k-point, with the channel's inner planes held, and lined up the two sides by the potentials at their atoms. The insulator's edges are medians over 6 cells of the glass alone, which PET-MAD quenched and r²SCAN relaxed. They are from PBE0 with 1/ε∞ of exact exchange, in one snapshot of PET-MAD's zero-point and 300 K vibrations. The channel's edges are HSE06's at r²SCAN's lattice, with the valence edge raised as spin–orbit coupling raises r²SCAN's. The code is our DFT code, but for the channel's lattice and spin–orbit shift and the glass's ε∞, which are VASP's.", "check_against_measurements": {"summary": "This method failed its check, against internal photoemission from one group on 12 channels and photoemission from seven groups on silicon. Between channels, a change in the insulator's conduction edge over the channel's valence edge was 0.68 eV off (root mean square), where 0.5 was allowed and predicting no change gives 0.70. A change of insulator was 0.69 eV off for electrons, against 0.64, and 0.87 for holes, against 0.92. Without silica, both were about twice as far off as predicting no change. Against internal photoemission, the conduction edges of insulators other than silica lay 0.5 eV too low on silicon, on average, and 0.5 eV too high on germanium. Barriers for holes were 0.7 eV too high on average, and Al₂O₃'s and HfO₂'s on silicon 0.9 to 2.3 eV too high. Nine of the alloy channels weren't compared, SiGe among them. The channel's gap, which the barrier for electrons subtracts, is unchecked, as are the density, the permittivity and the bonds.", "properties": {}}, "caveats": ["The potential feels no long-range field, and it sets where the ions near the interface end up, and so the interface's dipole. Melting eight pairs again in r²SCAN moved their mean barriers by up to 0.7 eV, and the standard errors leave that out.", "A stack has a gap if r²SCAN gives it over 0.3 eV at its one k-point. The others are averaged in, and the mean is unsound if they are the majority.", "By our own rule, a cell is partly crystallised if its cations' strongest Bragg peak is over half a perfect crystal's. Glassy ones have 0.15 to 0.4 of it, and some lie between.", "The hybrid's gaps of these glasses can miss those of real films by about 2 eV either way. Silica's is 9.9 eV against a measured 8.9 (Afanas'ev and Stesmans, 2000)."], "this_stack": {"electron_barrier_ev": 1.785, "hole_barrier_ev": 3.148, "r2scan_gap_at_one_k_point_ev": 0.701}, "mean_of_all_stacks": {"electron_barrier_ev": 1.91, "hole_barrier_ev": 3.024, "percent_with_a_gap": 100.0}, "partly_crystallised": false, "strongest_bragg_peak_of_the_cations": 0.322, "mean_atom_of_the_channel_faces": {"bonds_to_insulator_anions": 2.062, "bonds_to_insulator_cations": 0.0, "bonds_along_the_face": 0.0, "share_with_under_four_bonds": 0.0}, "largest_force_left_ev_angstrom": 0.298, "quench_ps": 13.8, "structure_from_learned_potential": {"lattice_angstrom": [[11.361, 0.0, 0.0], [0.0, 11.361, 0.0], [0.0, 0.0, 32.236]], "sites_fractional": [["Ge", 0.0258, 0.0267, 0.4528], ["Ge", 0.2263, 0.2478, 0.4424], ["Ge", 0.9925, 0.4747, 0.4432], ["Ge", 0.2762, 0.7596, 0.4414], ["Ge", 0.4712, 0.9775, 0.4402], ["Ge", 0.7725, 0.2791, 0.4454], ["Ge", 0.4996, 0.522, 0.4385], ["Ge", 0.7199, 0.7173, 0.4375], ["Ge", 0.1182, 0.371, 0.3936], ["Ge", 0.3676, 0.1286, 0.3995], ["Ge", 0.1224, 0.8764, 0.4042], ["Ge", 0.3734, 0.6301, 0.3913], ["Ge", 0.6218, 0.3751, 0.4002], ["Ge", 0.8774, 0.1246, 0.4034], ["Ge", 0.6206, 0.8738, 0.3972], ["Ge", 0.8782, 0.6178, 0.3993], ["Ge", 0.9941, 0.2434, 0.3528], ["Ge", 0.2452, 0.9989, 0.3552], ["Ge", 0.0003, 0.7513, 0.3563], ["Ge", 0.2466, 0.4984, 0.3521], ["Ge", 0.4991, 0.2483, 0.3552], ["Ge", 0.7516, 0.0017, 0.3561], ["Ge", 0.502, 0.7528, 0.3505], ["Ge", 0.749, 0.4976, 0.3541], ["Ge", 0.125, 0.125, 0.3084], ["Ge", 0.375, 0.375, 0.3084], ["Ge", 0.125, 0.625, 0.3084], ["Ge", 0.375, 0.875, 0.3084], ["Ge", 0.625, 0.125, 0.3084], ["Ge", 0.875, 0.375, 0.3084], ["Ge", 0.625, 0.625, 0.3084], ["Ge", 0.875, 0.875, 0.3084], ["Ge", 0.0, 0.0, 0.2643], ["Ge", 0.25, 0.25, 0.2643], ["Ge", 0.0, 0.5, 0.2643], ["Ge", 0.25, 0.75, 0.2643], ["Ge", 0.5, 0.0, 0.2643], ["Ge", 0.75, 0.25, 0.2643], ["Ge", 0.5, 0.5, 0.2643], ["Ge", 0.75, 0.75, 0.2643], ["Ge", 0.125, 0.375, 0.2203], ["Ge", 0.375, 0.125, 0.2203], ["Ge", 0.125, 0.875, 0.2203], ["Ge", 0.375, 0.625, 0.2203], ["Ge", 0.625, 0.375, 0.2203], ["Ge", 0.875, 0.125, 0.2203], ["Ge", 0.625, 0.875, 0.2203], ["Ge", 0.875, 0.625, 0.2203], ["Ge", 0.0, 0.25, 0.1762], ["Ge", 0.25, 0.0, 0.1762], ["Ge", 0.0, 0.75, 0.1762], ["Ge", 0.25, 0.5, 0.1762], ["Ge", 0.5, 0.25, 0.1762], ["Ge", 0.75, 0.0, 0.1762], ["Ge", 0.5, 0.75, 0.1762], ["Ge", 0.75, 0.5, 0.1762], ["Ge", 0.125, 0.125, 0.1322], ["Ge", 0.375, 0.375, 0.1322], ["Ge", 0.125, 0.625, 0.1322], ["Ge", 0.375, 0.875, 0.1322], ["Ge", 0.625, 0.125, 0.1322], ["Ge", 0.875, 0.375, 0.1322], ["Ge", 0.625, 0.625, 0.1322], ["Ge", 0.875, 0.875, 0.1322], ["Ge", 0.0062, 0.9996, 0.0874], ["Ge", 0.2517, 0.2499, 0.0872], ["Ge", 0.9977, 0.5078, 0.0889], ["Ge", 0.2521, 0.7464, 0.0877], ["Ge", 0.5041, 0.9983, 0.0893], ["Ge", 0.7448, 0.2561, 0.0864], ["Ge", 0.5117, 0.4935, 0.0881], ["Ge", 0.7512, 0.7439, 0.0874], ["Ge", 0.1222, 0.3837, 0.0473], ["Ge", 0.3908, 0.1281, 0.0451], ["Ge", 0.1371, 0.8763, 0.0419], ["Ge", 0.3835, 0.6167, 0.0486], ["Ge", 0.6365, 0.3889, 0.036], ["Ge", 0.867, 0.1205, 0.0482], ["Ge", 0.6186, 0.865, 0.0463], ["Ge", 0.8773, 0.6238, 0.041], ["Ge", 0.9795, 0.2681, 0.0089], ["Ge", 0.2885, 0.9862, 0.0014], ["Ge", 0.9846, 0.7741, 0.0001], ["Ge", 0.2763, 0.4794, 0.0044], ["Ge", 0.4952, 0.2651, 0.995], ["Ge", 0.7653, 0.9592, 0.0038], ["Ge", 0.4765, 0.7562, 0.0016], ["Ge", 0.7934, 0.4894, 0.9872], ["Zr", 0.1615, 0.205, 0.8314], ["O", 0.1179, 0.8821, 0.6672], ["O", 0.3616, 0.2281, 0.7127], ["O", 0.6519, 0.4131, 0.9008], ["Zr", 0.6451, 0.1008, 0.5248], ["Ta", 0.9559, 0.6828, 0.8171], ["Ta", 0.3254, 0.05, 0.8921], ["O", 0.4156, 0.4978, 0.4835], ["O", 0.2358, 0.6897, 0.6117], ["Zr", 0.528, 0.2105, 0.7123], ["O", 0.2626, 0.5122, 0.558], ["O", 0.3604, 0.9796, 0.7185], ["O", 0.0427, 0.8512, 0.5794], ["O", 0.6543, 0.6516, 0.5521], ["O", 0.9938, 0.996, 0.5048], ["O", 0.0837, 0.5056, 0.4859], ["O", 0.7596, 0.0711, 0.585], ["Ta", 0.4662, 0.9088, 0.7553], ["Zr", 0.9676, 0.4866, 0.6522], ["Zr", 0.1021, 0.4821, 0.867], ["O", 0.3221, 0.6374, 0.7943], ["O", 0.377, 0.8668, 0.4612], ["O", 0.8649, 0.1878, 0.6903], ["O", 0.544, 0.1558, 0.5757], ["O", 0.9481, 0.566, 0.8742], ["O", 0.581, 0.1577, 0.8714], ["O", 0.4145, 0.477, 0.9004], ["O", 0.228, 0.6264, 0.8799], ["O", 0.8022, 0.4443, 0.6781], ["Ta", 0.6923, 0.1256, 0.9167], ["O", 0.566, 0.2314, 0.9459], ["O", 0.582, 0.9246, 0.8227], ["O", 0.5281, 0.3159, 0.8202], ["O", 0.6451, 0.9139, 0.7414], ["O", 0.8178, 0.2024, 0.8948], ["O", 0.7006, 0.9646, 0.8965], ["O", 0.6975, 0.7407, 0.8863], ["O", 0.5313, 0.0431, 0.4844], ["O", 0.221, 0.9216, 0.8836], ["O", 0.7166, 0.229, 0.4931], ["Ta", 0.6177, 0.4427, 0.7917], ["O", 0.7299, 0.0813, 0.9713], ["O", 0.8053, 0.6318, 0.818], ["O", 0.1902, 0.7268, 0.7257], ["O", 0.2662, 0.5803, 0.9619], ["Zr", 0.1197, 0.4087, 0.7648], ["O", 0.9349, 0.9659, 0.9132], ["O", 0.7428, 0.845, 0.964], ["O", 0.9611, 0.7505, 0.9457], ["O", 0.6016, 0.5456, 0.8346], ["Zr", 0.6227, 0.0143, 0.6135], ["O", 0.893, 0.3683, 0.9785], ["O", 0.8791, 0.3823, 0.4637], ["O", 0.2519, 0.3369, 0.486], ["Ta", 0.2155, 0.2508, 0.9389], ["O", 0.574, 0.3581, 0.6769], ["O", 0.0218, 0.0878, 0.8318], ["O", 0.7694, 0.7605, 0.4866], ["O", 0.7801, 0.1275, 0.8151], ["Zr", 0.3368, 0.623, 0.7315], ["O", 0.9039, 0.8871, 0.7044], ["O", 0.3646, 0.8846, 0.8001], ["O", 0.0013, 0.6667, 0.6517], ["O", 0.4354, 0.7442, 0.8749], ["Zr", 0.0447, 0.9418, 0.8642], ["Ta", 0.3668, 0.62, 0.9163], ["Ta", 0.0672, 0.8385, 0.7246], ["Ta", 0.7052, 0.5417, 0.5916], ["O", 0.2484, 0.4691, 0.7362], ["O", 0.4669, 0.9655, 0.9007], ["O", 0.1636, 0.3929, 0.9199], ["Ta", 0.7448, 0.8434, 0.7038], ["O", 0.8641, 0.5347, 0.6009], ["O", 0.0972, 0.2102, 0.9778], ["Zr", 0.6104, 0.147, 0.8079], ["O", 0.2485, 0.6689, 0.4844], ["O", 0.0014, 0.4152, 0.7141], ["O", 0.125, 0.9702, 0.7489], ["O", 0.6807, 0.892, 0.6538], ["O", 0.9682, 0.7507, 0.7639], ["O", 0.6588, 0.2677, 0.757], ["O", 0.3456, 0.3405, 0.9806], ["O", 0.8186, 0.8214, 0.5755], ["Zr", 0.6473, 0.5239, 0.6983], ["Ta", 0.8747, 0.2548, 0.8357], ["O", 0.9386, 0.2971, 0.7813], ["O", 0.9161, 0.914, 0.0097], ["Zr", 0.5129, 0.3307, 0.8855], ["Ta", 0.5724, 0.8559, 0.8729], ["Zr", 0.8437, 0.3325, 0.7288], ["O", 0.4891, 0.6793, 0.9537], ["O", 0.9805, 0.0723, 0.6064], ["Ta", 0.2894, 0.5234, 0.6221], ["O", 0.7806, 0.5645, 0.9406], ["O", 0.7711, 0.3823, 0.8334], ["Ta", 0.7019, 0.8127, 0.5377], ["O", 0.5555, 0.1351, 0.6564], ["O", 0.1343, 0.1359, 0.4623], ["O", 0.0585, 0.5462, 0.8045], ["O", 0.7625, 0.969, 0.5161], ["O", 0.6098, 0.6198, 0.4565], ["O", 0.5221, 0.5038, 0.7482], ["O", 0.9101, 0.812, 0.8581], ["Zr", 0.7524, 0.5468, 0.8764], ["O", 0.1289, 0.1513, 0.6768], ["O", 0.513, 0.0872, 0.762], ["O", 0.3644, 0.2273, 0.9066], ["Zr", 0.5317, 0.2953, 0.6168], ["Zr", 0.2804, 0.7569, 0.8321], ["O", 0.4623, 0.7583, 0.7328], ["O", 0.3149, 0.1104, 0.8377], ["Ta", 0.2517, 0.5042, 0.5015], ["Zr", 0.2334, 0.1097, 0.7236], ["O", 0.7465, 0.4736, 0.7534], ["Zr", 0.9159, 0.9718, 0.559], ["O", 0.2009, 0.3792, 0.8259], ["O", 0.649, 0.3888, 0.5845], ["O", 0.9817, 0.3213, 0.6262], ["O", 0.6297, 0.5877, 0.6388], ["O", 0.372, 0.5746, 0.669], ["O", 0.1672, 0.221, 0.7675], ["O", 0.2848, 0.0708, 0.9547], ["Ta", 0.9857, 0.1764, 0.6499], ["O", 0.5815, 0.9093, 0.5634], ["O", 0.1067, 0.7957, 0.8289], ["O", 0.3756, 0.8657, 0.9841], ["O", 0.7245, 0.6844, 0.709], ["Ta", 0.1002, 0.7727, 0.6248], ["O", 0.1592, 0.1483, 0.8959], ["O", 0.151, 0.4733, 0.6428], ["Ta", 0.8381, 0.8313, 0.9159], ["O", 0.0152, 0.3145, 0.8605], ["O", 0.3878, 0.3847, 0.6126]]}, "structure_after_r2scan": {"lattice_angstrom": [[11.361, 0.0, 0.0], [0.0, 11.361, 0.0], [0.0, 0.0, 32.236]], "sites_fractional": [["Ge", 0.0239, 0.0282, 0.4499], ["Ge", 0.226, 0.2445, 0.4393], ["Ge", 0.9922, 0.4736, 0.4399], ["Ge", 0.2772, 0.7601, 0.4383], ["Ge", 0.4712, 0.976, 0.4364], ["Ge", 0.7735, 0.278, 0.4431], ["Ge", 0.5008, 0.5227, 0.4354], ["Ge", 0.7222, 0.7167, 0.4348], ["Ge", 0.119, 0.3697, 0.3918], ["Ge", 0.3684, 0.1277, 0.3976], ["Ge", 0.1215, 0.8767, 0.4036], ["Ge", 0.3737, 0.6299, 0.3894], ["Ge", 0.6223, 0.3743, 0.3995], ["Ge", 0.8773, 0.1256, 0.402], ["Ge", 0.6236, 0.874, 0.396], ["Ge", 0.8792, 0.6182, 0.3978], ["Ge", 0.9939, 0.2431, 0.3513], ["Ge", 0.2444, 0.9985, 0.3542], ["Ge", 0.001, 0.7519, 0.3549], ["Ge", 0.2467, 0.4981, 0.3508], ["Ge", 0.4998, 0.2486, 0.3538], ["Ge", 0.7525, 0.0022, 0.3544], ["Ge", 0.5033, 0.7535, 0.3495], ["Ge", 0.7489, 0.4972, 0.3532], ["Ge", 0.125, 0.125, 0.3084], ["Ge", 0.375, 0.375, 0.3084], ["Ge", 0.125, 0.625, 0.3084], ["Ge", 0.375, 0.875, 0.3084], ["Ge", 0.625, 0.125, 0.3084], ["Ge", 0.875, 0.375, 0.3084], ["Ge", 0.625, 0.625, 0.3084], ["Ge", 0.875, 0.875, 0.3084], ["Ge", 0.0, 0.0, 0.2643], ["Ge", 0.25, 0.25, 0.2643], ["Ge", 0.0, 0.5, 0.2643], ["Ge", 0.25, 0.75, 0.2643], ["Ge", 0.5, 0.0, 0.2643], ["Ge", 0.75, 0.25, 0.2643], ["Ge", 0.5, 0.5, 0.2643], ["Ge", 0.75, 0.75, 0.2643], ["Ge", 0.125, 0.375, 0.2203], ["Ge", 0.375, 0.125, 0.2203], ["Ge", 0.125, 0.875, 0.2203], ["Ge", 0.375, 0.625, 0.2203], ["Ge", 0.625, 0.375, 0.2203], ["Ge", 0.875, 0.125, 0.2203], ["Ge", 0.625, 0.875, 0.2203], ["Ge", 0.875, 0.625, 0.2203], ["Ge", 0.0, 0.25, 0.1762], ["Ge", 0.25, 0.0, 0.1762], ["Ge", 0.0, 0.75, 0.1762], ["Ge", 0.25, 0.5, 0.1762], ["Ge", 0.5, 0.25, 0.1762], ["Ge", 0.75, 0.0, 0.1762], ["Ge", 0.5, 0.75, 0.1762], ["Ge", 0.75, 0.5, 0.1762], ["Ge", 0.125, 0.125, 0.1322], ["Ge", 0.375, 0.375, 0.1322], ["Ge", 0.125, 0.625, 0.1322], ["Ge", 0.375, 0.875, 0.1322], ["Ge", 0.625, 0.125, 0.1322], ["Ge", 0.875, 0.375, 0.1322], ["Ge", 0.625, 0.625, 0.1322], ["Ge", 0.875, 0.875, 0.1322], ["Ge", 0.0023, 0.0011, 0.0867], ["Ge", 0.2511, 0.25, 0.0875], ["Ge", 0.9972, 0.5076, 0.0889], ["Ge", 0.2494, 0.748, 0.0874], ["Ge", 0.5024, 0.9983, 0.0884], ["Ge", 0.7443, 0.2547, 0.0863], ["Ge", 0.5099, 0.4947, 0.0875], ["Ge", 0.7478, 0.7454, 0.0872], ["Ge", 0.1172, 0.3783, 0.0474], ["Ge", 0.3839, 0.1258, 0.0434], ["Ge", 0.1309, 0.8753, 0.0405], ["Ge", 0.3779, 0.6146, 0.0476], ["Ge", 0.6298, 0.3832, 0.0346], ["Ge", 0.861, 0.1181, 0.0459], ["Ge", 0.6142, 0.8633, 0.044], ["Ge", 0.8724, 0.6218, 0.041], ["Ge", 0.973, 0.2674, 0.0085], ["Ge", 0.2811, 0.9846, 0.0002], ["Ge", 0.9774, 0.7702, 0.9994], ["Ge", 0.2694, 0.4731, 0.0047], ["Ge", 0.4862, 0.2603, 0.9928], ["Ge", 0.7601, 0.9615, 0.0027], ["Ge", 0.4672, 0.7541, 0.9997], ["Ge", 0.7861, 0.4855, 0.9883], ["Zr", 0.142, 0.1996, 0.8304], ["O", 0.0919, 0.8705, 0.6636], ["O", 0.3396, 0.2171, 0.7107], ["O", 0.6467, 0.396, 0.896], ["Zr", 0.6387, 0.101, 0.5214], ["Ta", 0.9325, 0.6706, 0.8143], ["Ta", 0.303, 0.0403, 0.8896], ["O", 0.416, 0.4974, 0.4803], ["O", 0.2162, 0.682, 0.6099], ["Zr", 0.5032, 0.1883, 0.7083], ["O", 0.2606, 0.5116, 0.5554], ["O", 0.3471, 0.9768, 0.7194], ["O", 0.0268, 0.8417, 0.5743], ["O", 0.6401, 0.6431, 0.5479], ["O", 0.9838, 0.9979, 0.5016], ["O", 0.0856, 0.5052, 0.4821], ["O", 0.7407, 0.0636, 0.5811], ["Ta", 0.4477, 0.8963, 0.7566], ["Zr", 0.9448, 0.4745, 0.6484], ["Zr", 0.0798, 0.4716, 0.8655], ["O", 0.2975, 0.6255, 0.7911], ["O", 0.3798, 0.8648, 0.4581], ["O", 0.8439, 0.1775, 0.6877], ["O", 0.5263, 0.1456, 0.5709], ["O", 0.9266, 0.5574, 0.8735], ["O", 0.5651, 0.1537, 0.8664], ["O", 0.4073, 0.4697, 0.902], ["O", 0.2102, 0.6119, 0.8785], ["O", 0.7781, 0.4293, 0.6745], ["Ta", 0.6733, 0.1096, 0.912], ["O", 0.5494, 0.2224, 0.9424], ["O", 0.5573, 0.8684, 0.8168], ["O", 0.4989, 0.3172, 0.8165], ["O", 0.6221, 0.9001, 0.737], ["O", 0.802, 0.1786, 0.8887], ["O", 0.6745, 0.9497, 0.8922], ["O", 0.6804, 0.7211, 0.8867], ["O", 0.5271, 0.0481, 0.48], ["O", 0.1925, 0.9164, 0.882], ["O", 0.7189, 0.2268, 0.491], ["Ta", 0.5939, 0.4396, 0.7887], ["O", 0.7148, 0.0725, 0.9664], ["O", 0.7864, 0.6074, 0.8155], ["O", 0.1635, 0.7118, 0.7205], ["O", 0.2502, 0.5732, 0.9622], ["Zr", 0.0954, 0.3975, 0.7622], ["O", 0.9148, 0.9473, 0.9102], ["O", 0.731, 0.8409, 0.962], ["O", 0.9491, 0.7351, 0.9454], ["O", 0.5842, 0.5358, 0.8336], ["Zr", 0.6013, 0.0022, 0.6079], ["O", 0.8884, 0.3682, 0.9776], ["O", 0.8797, 0.3819, 0.4607], ["O", 0.2545, 0.3371, 0.482], ["Ta", 0.2033, 0.2471, 0.9372], ["O", 0.5479, 0.3401, 0.673], ["O", 0.9962, 0.0842, 0.8304], ["O", 0.7714, 0.7535, 0.4847], ["O", 0.7641, 0.1017, 0.8075], ["Zr", 0.312, 0.612, 0.728], ["O", 0.8797, 0.871, 0.701], ["O", 0.3358, 0.8748, 0.799], ["O", 0.9752, 0.6553, 0.6453], ["O", 0.4112, 0.729, 0.8729], ["Zr", 0.0187, 0.929, 0.8606], ["Ta", 0.3479, 0.6103, 0.916], ["Ta", 0.0423, 0.8262, 0.7208], ["Ta", 0.6815, 0.5269, 0.5865], ["O", 0.2237, 0.4583, 0.7332], ["O", 0.4434, 0.9536, 0.8925], ["O", 0.147, 0.3872, 0.9179], ["Ta", 0.7197, 0.8291, 0.6992], ["O", 0.8394, 0.5149, 0.5972], ["O", 0.0884, 0.2058, 0.9767], ["Zr", 0.6018, 0.1608, 0.8032], ["O", 0.2497, 0.6671, 0.4808], ["O", 0.9771, 0.4088, 0.7112], ["O", 0.1022, 0.9565, 0.7457], ["O", 0.6608, 0.8834, 0.6492], ["O", 0.9448, 0.7376, 0.7612], ["O", 0.6324, 0.2612, 0.7493], ["O", 0.337, 0.3366, 0.9785], ["O", 0.8032, 0.8153, 0.5724], ["Zr", 0.6208, 0.5074, 0.6933], ["Ta", 0.8591, 0.2265, 0.8305], ["O", 0.9211, 0.2842, 0.777], ["O", 0.9099, 0.9109, 0.0042], ["Zr", 0.4974, 0.323, 0.8828], ["Ta", 0.5524, 0.8332, 0.8705], ["Zr", 0.8201, 0.3226, 0.726], ["O", 0.4716, 0.6795, 0.9507], ["O", 0.9593, 0.0589, 0.6049], ["Ta", 0.2699, 0.5135, 0.6189], ["O", 0.7621, 0.5582, 0.9411], ["O", 0.7319, 0.3332, 0.8222], ["Ta", 0.6896, 0.8038, 0.5336], ["O", 0.5284, 0.1194, 0.6512], ["O", 0.1344, 0.1339, 0.4604], ["O", 0.0365, 0.5355, 0.8027], ["O", 0.7501, 0.9618, 0.5124], ["O", 0.6069, 0.6248, 0.453], ["O", 0.4985, 0.4999, 0.7448], ["O", 0.8855, 0.7986, 0.8548], ["Zr", 0.7343, 0.5391, 0.8769], ["O", 0.109, 0.1402, 0.6755], ["O", 0.5006, 0.0768, 0.7638], ["O", 0.3476, 0.2201, 0.9023], ["Zr", 0.5064, 0.2822, 0.6127], ["Zr", 0.2583, 0.742, 0.8302], ["O", 0.4347, 0.7506, 0.7316], ["O", 0.2891, 0.1004, 0.8351], ["Ta", 0.2525, 0.5036, 0.4983], ["Zr", 0.212, 0.0987, 0.723], ["O", 0.7216, 0.4637, 0.7493], ["Zr", 0.9024, 0.9647, 0.5548], ["O", 0.18, 0.3719, 0.8239], ["O", 0.6195, 0.3767, 0.5782], ["O", 0.963, 0.3081, 0.6242], ["O", 0.6038, 0.5697, 0.6336], ["O", 0.3539, 0.5628, 0.6662], ["O", 0.1473, 0.2118, 0.7661], ["O", 0.2723, 0.0646, 0.952], ["Ta", 0.966, 0.1636, 0.6482], ["O", 0.5657, 0.898, 0.5581], ["O", 0.0848, 0.7828, 0.827], ["O", 0.3706, 0.8673, 0.9823], ["O", 0.6942, 0.6702, 0.7023], ["Ta", 0.0778, 0.7621, 0.6205], ["O", 0.1409, 0.1479, 0.8945], ["O", 0.1286, 0.4654, 0.6379], ["Ta", 0.8228, 0.8092, 0.9162], ["O", 0.9897, 0.3088, 0.8567], ["O", 0.3604, 0.3692, 0.6105]]}, "definitions": "The barrier for holes is the channel's valence edge less the insulator's, and that for electrons is the insulator's conduction edge less the channel's. By our own rule, the glass's valence edge passes over one filled level for every 20 anions, which in oxides usually puts it 0.2 to 0.7 eV under the highest, and with nitrogen can put it further. Its conduction edge passes over up to as many empty levels that are spread over fewer than ten atoms.", "run_times": ["r²SCAN and HSE06 on the channel's crystal in our DFT code (8 atoms): 44 s on 16 vCPUs (Intel Xeon).", "melt, quench and vibrations of the glass with PET-MAD, 6 runs (104 atoms): 978 to 2,252 s each on 4 vCPUs (AMD EPYC, Intel Xeon).", "r²SCAN relaxation of the glass in our DFT code, 6 runs (104 atoms): 138 to 628 s each on 16 vCPUs (AMD EPYC, Intel Xeon).", "levels of the glass in our DFT code, once with HSE06 and twice with dielectric-dependent PBE0, 6 runs (104 atoms): 210 to 450 s each on 16 vCPUs (AMD EPYC).", "melt and quench of the insulator on the channel with PET-MAD, 10 runs (221 atoms): 665 to 1,558 s each on 16 vCPUs (AMD EPYC, Intel Xeon).", "r²SCAN relaxation of the stack in our DFT code, 10 runs (221 atoms): 251 to 601 s each on 16 vCPUs (AMD EPYC, Intel Xeon)."]}